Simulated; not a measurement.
{"conductor": "Al (fcc)", "boundary": "Σ3 (111)[1-10] symmetric tilt boundary (the coherent twin)", "disorientation_deg": 60, "series": ["The resistance of grain boundaries in Al (fcc): symmetric tilt about [1-10]", "The resistance of grain boundaries in Al (fcc): symmetric tilt about [11-2]", "The resistance of grain boundaries in Al (fcc): twist on (111)", "The resistance of grain boundaries in Al (fcc): the misorientation of the (111) twin, on other planes through [1-10]", "The resistance of the Σ3 (111)[1-10] symmetric tilt boundary in cubic conductors"], "method": "Landauer transmission at zero bias between two semi-infinite perfect crystals, from plane-wave PAW DFT in our DFT code, in r²SCAN, PBEsol and LAK (the meta-GGA of Lebeda, Aschebrock and Kümmel), all on one structure. The junction's potential comes from a slab of 23 atoms, with about 15 Å or more of each crystal, k-points that span 38 Å or more, a Gaussian smearing of 0.1 eV and no search for lower electronic states. The program then solved that slab again with Fermi–Dirac occupations at 300 K, on k-points that it chose for an error of 1% in the resistance (252 inequivalent ones in r²SCAN, where the table of runs counts the first run's). Each crystal's potential comes from a bulk run of its own. The plane waves fade out smoothly around 300 eV in r²SCAN, 300 eV in PBEsol and 570 eV in LAK. The conductance per area, G, is averaged over the electrons' energies at 300 K, with the atoms at rest, and is summed over 783 inequivalent k-points in r²SCAN, which the program refined. With G₁ and G₂ the perfect crystals' ballistic conductances, the specific resistance is 1/G − (1/G₁ + 1/G₂)/2, a formula that takes the arriving electrons' directions to be randomised. 1 fΩ m² is 10⁻¹⁵ Ω m².", "structure_found_by": "The clean boundary is flat, ordered and at 0 K. 4,520 trials on interatomic potentials, ranked by the learned potential PET-MAD, proposed its forms. r²SCAN relaxed the best in a periodic bicrystal, whose boundaries are about 14 Å apart, and this is the lowest that ended soundly, or the simplest that ties with it. It was then set between two perfect crystals at r²SCAN's lattice, which were held at the offset of that bicrystal's grains, and r²SCAN relaxed the 21 Å between them again, in a slab with about 7 Å or more of each.", "tests": "On 15 ordered grain boundaries in 11 conductors, 25 Å of each crystal in the slab changed the resistance by at most 0.5%. Relaxing a region about 10 Å thicker around each of those boundaries changed its resistance by at most 2%. As a second code, SIESTA with TBtrans repeated 200 of our smaller ordered boundaries in PBEsol, on the same structures and by the same formula. Of those, 95 had a guest, and 183 were drawn at random. It gave no result on 2 more. Our DFT code's whole resistance differed from SIESTA's by a median 1.3%, and by at most 20%.", "lab_check": "This method missed its lab check. As a share of what measured polycrystals show for each boundary crossed, which is itself uncertain by up to twofold, the median resistance of clean coincidence boundaries was about 90% in Al, 20% in Cu and 20% in Ni. Against less certain measurements it was about 50% in Au and 80% in Mo. Aluminium's coherent twin resisted 9 times as much as in its one measurement, in each of two programs. Earlier studies by this method missed too, as real boundaries in bulk metals resisted more than the calculated ones.", "results": {"r²SCAN": {"specific_resistance_fOhm_m2": 0.136, "conductance_per_fOhm_m2": 1.176, "perfect_crystal's_ballistic_conductance_per_fOhm_m2": 1.4, "percent_of_channels_reflected": 16.0, "program's_estimate_of_the_k_sum's_error_in_the_conductance_percent": 0.4}, "PBEsol": {"specific_resistance_fOhm_m2": 0.132, "conductance_per_fOhm_m2": 1.235, "perfect_crystal's_ballistic_conductance_per_fOhm_m2": 1.48, "percent_of_channels_reflected": 16.3, "program's_estimate_of_the_k_sum's_error_in_the_conductance_percent": 0.4}, "LAK": {"specific_resistance_fOhm_m2": 0.134, "conductance_per_fOhm_m2": 1.159, "perfect_crystal's_ballistic_conductance_per_fOhm_m2": 1.37, "percent_of_channels_reflected": 15.5, "program's_estimate_of_the_k_sum's_error_in_the_conductance_percent": 0.4}}, "range_across_methods_as_percent_of_their_mean": 3.4, "resistivity_that_one_such_boundary_across_a_line_every_10_nm_would_add_uOhm_cm": {"r²SCAN": 1.36, "PBEsol": 1.32, "LAK": 1.34}, "copper_calculated_likewise": {"boundary": "Σ3 (111)[1-10] symmetric tilt boundary", "specific_resistance_fOhm_m2": {"r²SCAN": 0.0266, "PBEsol": 0.0287, "LAK": 0.0271}, "this_boundary's_over_that": {"r²SCAN": 5.1, "PBEsol": 4.6, "LAK": 4.9}}, "the_boundary": {"about": "In r²SCAN, for the clean boundary in the periodic bicrystal. A bond joins atoms within 3.41 Å. An atom is disturbed if its neighbours lie, as a root mean square, over a tenth of the shortest bond from their places in either grain. So small an energy is sensitive to the k-points. ", "lattice_constants_A": [3.995, 3.995, 3.995], "energy_J_m2": 0.067, "excess_volume_A3_per_A2": 0.03, "repeat's_area_A2": 6.9, "the_boundary's_plane_is": "a mirror", "disturbed_atoms_per_nm2": 14.5, "net_bonds_missing_per_nm2": 0.0, "shortest_distances_A": {"bicrystal": {"Al–Al": 2.82}, "bulk": {"Al–Al": 2.82}}}, "its_electrons": {"method": "r²SCAN", "percent_reflected_at_0.15_eV_below_the_Fermi_level_at_it_and_0.15_eV_above": [13, 16, 16]}, "structure": {"repeat_in_the_plane_A": [[2.8246, 0.0, 0.0], [1.4123, 2.4462, 0.0]], "lower_crystal": {"fills_the_heights_below_A": 3.472, "vectors_A": [[1.4123, -2.4462, 0.0], [2.8246, 0.0, 0.0], [1.4123, -0.8154, 2.3063]], "atoms_A": [["Al", 0.706, 1.223, 6.932]]}, "atoms_between_A": [["Al", 2.118, 2.039, 4.629], ["Al", 0.706, 1.223, 6.935], ["Al", 2.118, 0.408, 9.237], ["Al", 2.118, 2.039, 11.536], ["Al", 0.706, 1.223, 13.863], ["Al", 2.118, 2.039, 16.191], ["Al", 2.118, 0.408, 18.49], ["Al", 0.706, 1.223, 20.791], ["Al", 2.118, 2.039, 23.097]], "upper_crystal": {"fills_the_heights_above_A": 24.255, "vectors_A": [[-1.4123, 2.4462, 0.0], [-2.8246, 0.0, 0.0], [-1.4123, 0.8154, 2.3063]], "atoms_A": [["Al", 0.706, 1.223, 20.795]]}}, "run_times": ["r²SCAN relaxation between two leads, in our DFT code (15 atoms): 4 s on 16 vCPUs (AMD EPYC).", "r²SCAN transmission in our DFT code (23 atoms): 25 s on one H200.", "PBEsol transmission in our DFT code (23 atoms): 26 s on one H200.", "LAK transmission in our DFT code (23 atoms): 27 s on one H200."]}